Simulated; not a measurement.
{"formula": "Na2TlSb", "space_group": "Fm-3m", "property": "band gap", "method": {"name": "HSE06, without phonons or spin–orbit coupling, but for the values that name the coupling", "program": "dft", "known_error": "In our tests on 56 compounds of Tl, Pb or Bi, HSE06 without spin–orbit coupling missed the measured gap by 0.5 eV on average, and was usually too wide."}, "notes": ["HSE06's band edges were sought on its k-mesh, at points where the ground state's bands lie at or near their edges, and where its own levels pointed to a narrower gap. So a place that symmetry doesn't fix is usually taken from those bands, and is only rough.", "The change that spin–orbit coupling makes to the gap is from HSE06 made self-consistent with it.", "The gap with the coupling is the one to compare with measurement.", "In our tests on 16 gaps under 4 eV, HSE06 with the coupling was 0.2 eV narrower than measured on average, and it can be 1 eV narrower in an ionic crystal.", "Coordinates of k are in the reciprocal axes of the conventional cell.", "The remaining notes are on the crystal's structure and ground state.", "The ground state's two gaps alone don't show whether spin–orbit coupling has inverted the bands."], "caution": "Some of these results are doubtful; see the notes after them.", "values": {"band_gap_eV": 0.79, "gap_type": "indirect", "valence_top_at": "near k = (0.37, 0.37, 0.01)", "conduction_bottom_at": "L", "least_direct_gap_eV": 0.82, "least_direct_gap_at": "L", "band_gap_with_spin_orbit_eV": 0.35, "least_direct_gap_with_spin_orbit_eV": 0.38}, "structure": {"cell": {"a": 7.487}, "sites": [["Na", "8c", 0.25, 0.25, 0.25], ["Tl", "4a", 0, 0, 0], ["Sb", "4b", 0.5, 0.5, 0.5]], "relaxed_in": "r²SCAN+rVV10", "starting_structure": "a calculated one from the Materials Project"}, "ground_state": {"method": "r²SCAN+rVV10", "program": "dft", "energy_above_hull_meV_per_atom": 10, "band_gap_eV": 0.75, "band_gap_with_spin_orbit_eV": 0.29, "magnetic_order": "none"}, "notes_on_the_results": {"notes": ["In so narrow a gap the coupling may have inverted the bands, which this calculation doesn't check.", "The remaining notes are on the crystal's structure and ground state.", "The crystal lies 10 meV per atom above another structure of this formula, one from OQMD in space group Pmmn."]}, "run_times": {"this_property": ["HSE06 single point with band energies (4 atoms, 5×5×5 k-mesh, bands at 4 k-points): 20 s on 16 vCPUs (AMD EPYC).", "HSE06+SOC single point with band energies, 5 runs (4 atoms, 5×5×5 k-mesh): from 30 s to 50 s (both of those: bands at 3 k-points) on 16 vCPUs (AMD EPYC), summing to 3.4 min.", "Together these used 59 vCPU-minutes."]}}